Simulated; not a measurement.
{"formula": "Sr3Au4Si4", "space_group": "Immm", "property": "electric field gradients and quadrupole couplings", "method": {"name": "r²SCAN", "program": "dft", "known_error": "In our tests on 74 crystals, 83 quadrupole couplings of various elements lay typically 10% from the measured ones, and within 25% four times in five, though small ones can be far off."}, "notes": ["Spin–orbit coupling is left out, which can move the gradients at and beside Au. In our tests it moved some heavy elements' by next to nothing, and Bi's in Bi₂Se₃ by over half."], "caution": "Some of these results are doubtful; see the notes after them.", "values": {"sites": null}, "structure": {"cell": {"a": 4.383, "b": 4.517, "c": 24.735}, "sites": [["Sr", "2a", 0, 0, 0], ["Sr", "4j", 0.5, 0, 0.1477], ["Au", "4i", 0, 0, 0.2493], ["Au", "4j", 0.5, 0, 0.4035], ["Si", "4i", 0, 0, 0.4521], ["Si", "4j", 0.5, 0, 0.3032]], "relaxed_in": "r²SCAN", "starting_structure": "a calculated one from the Alexandria database"}, "ground_state": {"method": "r²SCAN", "program": "dft", "energy_above_hull_meV_per_atom": 21, "magnetic_order": "none"}, "notes_on_the_results": {"notes": ["The gradients are for atoms at rest. Vzz is the tensor's principal value of largest size, in 10²¹ V/m², and η its asymmetry. C_Q is the size of eQVzz/h, for ¹⁹⁷Au, which has spin 3/2 and Q = +547 mb (Stone, IAEA, INDC(NDS)-0833, 2021). A site's number counts its element's sites in the structure's order. None is given as a value, since a gradient at Au didn't settle.", "The gradient at Au1 didn't settle, since its Vzz of about +0.58 changes by 0.20 on a coarser mesh of k-points.", "At Au2, Vzz = +42.8 along b and η = 0.17, so ¹⁹⁷Au has C_Q = 566 MHz and its NQR line at 285 MHz.", "By Löwdin's projections, Au2's d orbitals hold 9.57 electrons, and dxy + dx²−y² − (dxz + dyz)/2 − dz² is −0.07, with z along the axis of Vzz. These counts move charge from anions to cations, so they compare only between sites with like neighbours, and to about 0.03 electron. A positive imbalance makes Vzz more positive, but uneven p orbitals, which aren't counted, often outweigh it.", "Vzz at other sites: Sr1 −2.39, Sr2 −1.05, Si1 +0.45, Si2 −0.25.", "At another element's site that isn't called unsure, a coarser mesh of k-points may change the gradient by up to a quarter, or by 0.04 × 10²¹ V/m² where it is small."]}, "run_times": {"this_property": ["r²SCAN single point with electric field gradients, 2 runs (11 atoms, 800 eV cutoff): 24 s (432 k-points) and 35 s (800 k-points) on 16 vCPUs (AMD EPYC).", "r²SCAN single point (11 atoms, 432 k-points): 14 s on 16 vCPUs (AMD EPYC).", "Together these used 19 vCPU-minutes."]}}